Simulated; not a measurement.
{"formula": "Hf4SiC2S", "space_group": "P-6m2", "property": "orbital make-up of the electronic states", "method": {"name": "r²SCAN, with Löwdin's projections of the states", "program": "our DFT code", "known_error": "In our tests on 61 crystals, our DFT code and VASP agreed within 0.05 eV on a centre and 1 point on a share nine times in ten, but another choice of orbitals often changes a share by 10 to 60% of itself, and typically moves a centre by 0.1 eV, or by 0.3 for an early metal's d and 0.7 for a metal's p."}, "notes": ["Our DFT code projects the states on free atoms' orbitals, made orthogonal by Löwdin's method, and our own script averages over energy, so counts and shares are approximate.", "A shell's centre is the mean energy of the middle 80% of its filled states, over all its element's atoms, and its marks are the means around their 10% and 90% points. Its count includes its share of the bonds, so a formally empty shell has one too.", "Energies are from the Fermi level, and states are counted down to −17 eV. A shell may have gaps between its marks, so its centre is a mean and needn't be a level. Weight in a distant band can pull a mark far out, and the centre too.", "Densities of states are of both spins, and are converged to about 5%, except beside narrow peaks and in dips. Those at the Fermi level are averaged over about 0.1 eV, so beside a steep edge they take in its tail.", "The rest of the states lies in shells that aren't named, such as most elements' outer s, or in no orbital, as between the atoms. Most metals' empty p shells aren't projected on, so their neighbours' counts and shares take in part of that weight.", "These states are calculated without spin–orbit coupling, which would split Hf 5d."], "values": {"filled_shells": {"Hf 5d": {"electrons_per_atom": 3.0, "centre_eV": -3.71, "lower_mark_eV": null, "upper_mark_eV": -0.7}, "Si 3p": {"electrons_per_atom": 2.8, "centre_eV": -2.94, "lower_mark_eV": -6.2, "upper_mark_eV": -1.3}, "C 2p": {"electrons_per_atom": 3.3, "centre_eV": -3.82, "lower_mark_eV": -5.5, "upper_mark_eV": -2.8}, "S 3p": {"electrons_per_atom": 4.6, "centre_eV": -5.55, "lower_mark_eV": -7.3, "upper_mark_eV": -3.3}}, "states_at_the_fermi_level_per_eV_per_atom": 0.38, "mean_states_per_eV_per_atom_in_ranges_from_the_fermi_level": {"−1.5 to 0 eV": 0.26, "−0.3 to 0 eV": 0.32, "0 to 0.3 eV": 0.28, "0 to 1.5 eV": 0.32}, "shares_at_the_fermi_level_percent": {"Hf 5d": 67, "Si 3p": 16, "C 2p": 7, "S 3p": 2, "the rest": 8}, "states_at_the_fermi_level_per_eV_per_atom_of_its_element": {"Hf 5d": 0.5, "Si 3p": 0.49, "C 2p": 0.1, "S 3p": 0.063}}, "structure": {"cell": {"a": 3.327, "c": 12.673}, "sites": [["Hf", "2g", 0, 0, 0.3568], ["Hf", "2h", "1/3", "2/3", 0.1618], ["Si", "1a", 0, 0, 0], ["C", "2i", "2/3", "1/3", 0.2607], ["S", "1d", "1/3", "2/3", 0.5]], "relaxed_in": "r²SCAN", "starting_structure": "a calculated one from the Open Quantum Materials Database"}, "ground_state": {"method": "r²SCAN", "program": "our DFT code", "energy_above_hull_meV_per_atom": 82, "magnetic_order": "none"}, "notes_on_the_results": {"notes": ["Part of Hf 5d lies far down, among the s bands, which pull its lower mark down to −9.6 eV, so that isn't given as a value.", "Within 1.5 eV of the Fermi level the density of states, per eV and atom and averaged over about 0.1 eV, is highest (0.50) at +0.90 eV. Within 1.5 eV of the Fermi level it is lowest (0.21) at −0.25 eV."]}, "run_times": {"this_property": ["Our DFT code, r²SCAN single point with density of states (8 atoms, 432 k-points, 3,174-point k-mesh for the density of states): 64 s on 4 vCPUs (AMD EPYC)."]}}